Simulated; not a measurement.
{"formula": "C16H8F3NS3", "space_group": "P-1", "property": "relaxed structure and formation energy", "method": {"name": "r²SCAN+rVV10", "program": "dft", "known_error": "On molecular and organic crystals with hydrogen in our tests, none with a Hubbard U, it put 14 formation energies 0.1 eV per atom below their measured enthalpies, and made volumes 5% too small, on average. Its competing phases and elements may have used any of our builds. Put on one zero, their energies agreed within 0.13 meV per atom in nine of ten, but about one magnetic run in fifty ended in another state."}, "notes": ["The hull is built from a list of measured and predicted phases of these elements, in the same method. Most of those were relaxed by a learned potential and then loosely by DFT, which in a few left the potential's cell as it was.", "The formation energy leaves out zero-point energy, which matters with so much hydrogen.", "The cohesive energy is relative to free atoms, and not to free molecules.", "An organic compound can lie far above the hull and still keep, since its bonds change only over high barriers.", "The groups are judged by their atoms' distances, and leave out bonds to metals.", "A label such as C1 counts that element's sites, in the structure's order.", "The formation energy is relative to graphite, H₂ molecules, N₂ molecules, orthorhombic S₈ and F₂ molecules.", "Our list of phases has no other structure of this formula, so none was compared."], "caution": "Some of these results are doubtful; see the notes after them.", "values": {"formation_energy_eV_per_atom": -0.168, "energy_above_hull_meV_per_atom": 270, "cohesive_energy_eV_per_atom": 5.29, "band_gap_eV": 1.74, "gap_is_direct": false, "least_direct_gap_eV": 1.95, "density_g_per_cm3": 1.74, "volume_Å3_per_atom": 11.31, "magnetic_order": "none", "covalent_groups_of_non_metals_per_formula_unit": {"C16H8F3NS3": 1}, "dimensions_of_bonding": 0, "is_polar": false, "nearest_neighbours_Å": {"C–H": 1.08, "C–N": 1.31, "C–F": 1.34, "C–C": 1.38, "C–S": 1.71}, "neighbours": {"C1, C2 and C13": "3 C at 1.39 to 1.50 Å", "C3, C4, C5, C6, C9, C10, C12 and C14": "1 H at 1.08 to 1.09 Å and 2 C at 1.38 to 1.40 Å (C–C–C 120 to 121°)", "C7": "3 F (1 at 1.34 and 2 at 1.35 Å) and 1 C at 1.50 Å", "C8": "1 N at 1.31 Å, 1 C at 1.45 Å (N–C–C 125°) and 1 S at 1.75 Å", "C11": "2 C at 1.39 and 1.41 Å (121° apart) and 1 S at 1.77 Å", "C15": "1 N at 1.37 Å and 2 C at 1.38 and 1.46 Å", "C16": "1 C at 1.38 Å and 2 S at 1.71 and 1.74 Å", "H1, H2, H3, H4, H5, H6, H7 and H8": "1 C at 1.08 to 1.09 Å", "N": "2 C at 1.31 and 1.37 Å (112° apart)", "S1": "2 C at 1.71 and 1.75 Å (89° apart)", "S2 and S3": "1 C at 1.74 to 1.77 Å and 1 S at 2.06 Å (C–S–S 97 to 100°)", "F1, F2 and F3": "1 C at 1.34 to 1.35 Å"}, "lowest_mixture_of_other_formulas": [{"formula": "C", "share_of_atoms": 0.5}, {"formula": "NH4(HF)3F", "space_group": "R3c", "share_of_atoms": 0.194, "formation_energy_eV_per_atom": -1.365, "structure_is_from": "the Materials Project"}, {"formula": "NH4HF2", "space_group": "Pmna", "share_of_atoms": 0.129, "formation_energy_eV_per_atom": -1.183, "structure_is_from": "the Materials Project"}, {"formula": "S", "share_of_atoms": 0.097}, {"formula": "CH4", "space_group": "I-43m", "share_of_atoms": 0.081, "formation_energy_eV_per_atom": -0.258, "structure_is_from": "the Materials Project"}], "energy_above_that_mixture_meV_per_atom": 270}, "structure": {"cell": {"a": 4.154, "b": 12.86, "c": 13.436, "alpha": 78, "beta": 88.62, "gamma": 87.47}, "sites": [["C", "2i", 0.0008, 0.277, 0.455], ["C", "2i", 0.0106, 0.2903, 0.9293], ["C", "2i", 0.0766, 0.364, 0.8405], ["C", "2i", 0.0766, 0.3824, 0.452], ["C", "2i", 0.106, 0.1838, 0.9384], ["C", "2i", 0.1119, 0.2281, 0.3762], ["C", "2i", 0.1625, 0.6733, 0.9843], ["C", "2i", 0.1905, 0.7783, 0.46], ["C", "2i", 0.2404, 0.3311, 0.7608], ["C", "2i", 0.2546, 0.4383, 0.3714], ["C", "2i", 0.2769, 0.1516, 0.859], ["C", "2i", 0.2914, 0.2839, 0.2959], ["C", "2i", 0.3485, 0.2253, 0.7687], ["C", "2i", 0.3621, 0.3893, 0.2928], ["C", "2i", 0.4803, 0.8068, 0.3167], ["C", "2i", 0.4822, 0.9081, 0.3365], ["H", "2i", -0.0031, 0.4466, 0.8333], ["H", "2i", -0.0068, 0.4185, 0.5142], ["H", "2i", 0.0475, 0.1258, 1.0065], ["H", "2i", 0.056, 0.1463, 0.3768], ["H", "2i", 0.2839, 0.3872, 0.6902], ["H", "2i", 0.3088, 0.5204, 0.37], ["H", "2i", 0.3758, 0.2452, 0.2354], ["H", "2i", 0.5029, 0.4325, 0.2297], ["N", "2i", 0.3151, 0.7356, 0.387], ["S", "2i", 0.2708, 0.913, 0.4468], ["S", "2i", 0.3254, 0.9848, 0.7383], ["S", "2i", 0.432, 0.0186, 0.8772], ["F", "2i", 0.0385, 0.3612, 0.0783], ["F", "2i", 0.3266, 0.7524, 0.925], ["F", "2i", 0.3735, 0.5922, 0.0172]], "relaxed_in": "r²SCAN+rVV10", "before_relaxation": {"source": "a measured one from the Crystallography Open Database", "space_group": "P-1", "cell": {"a": 4.267, "b": 12.913, "c": 13.473, "alpha": 77.89, "beta": 87.65, "gamma": 86.79}, "sites": [["C", "2i", 0.0035, 0.2763, 0.4555], ["C", "2i", 0.0044, 0.2887, 0.929], ["C", "2i", 0.0704, 0.3624, 0.841], ["C", "2i", 0.0817, 0.3796, 0.4536], ["C", "2i", 0.0995, 0.1834, 0.9365], ["C", "2i", 0.1149, 0.2281, 0.377], ["C", "2i", 0.1677, 0.6764, 0.9842], ["C", "2i", 0.1919, 0.7786, 0.4599], ["C", "2i", 0.2351, 0.3305, 0.7611], ["C", "2i", 0.2631, 0.4343, 0.3746], ["C", "2i", 0.2701, 0.1514, 0.8572], ["C", "2i", 0.2975, 0.283, 0.2982], ["C", "2i", 0.3412, 0.2256, 0.7675], ["C", "2i", 0.37, 0.386, 0.2965], ["C", "2i", 0.4868, 0.8068, 0.3181], ["C", "2i", 0.4883, 0.9057, 0.3391], ["H", "2i", 0.0042, 0.4332, 0.8357], ["H", "2i", 0.0112, 0.4124, 0.5061], ["H", "2i", 0.0493, 0.1338, 0.9949], ["H", "2i", 0.0665, 0.1587, 0.3774], ["H", "2i", 0.2756, 0.3802, 0.7019], ["H", "2i", 0.3132, 0.5036, 0.374], ["H", "2i", 0.3717, 0.2501, 0.2461], ["H", "2i", 0.4906, 0.4229, 0.243], ["N", "2i", 0.3173, 0.7353, 0.3874], ["S", "2i", 0.2726, 0.9118, 0.4482], ["S", "2i", 0.3167, 0.9877, 0.7353], ["S", "2i", 0.4213, 0.0184, 0.8738], ["F", "2i", 0.0198, 0.3594, 0.0759], ["F", "2i", 0.3301, 0.7531, 0.9267], ["F", "2i", 0.3768, 0.5968, 0.0147]]}}, "measured": ["Measured at 100 K: a = 4.267 Å, b = 12.913 Å, c = 13.473 Å, α = 77.89°, β = 87.65° and γ = 86.79° (Zhou et al., Organic & biomolecular chemistry, 2019; COD 7156720). The relaxed volume is 3.2% smaller. In the measured cell, the relaxed fractional coordinates put every atom but H within 0.10 Å of its measured place, and every H within 0.22 Å. A measured place of H is often rough, above all where it was found with X-rays, which hardly see H and put it too near the atom that it is bonded to."], "notes_on_the_results": {"notes": ["DFT reaches this structure both by itself and after a learned potential has taken the relaxation's first steps. No distortion of lower symmetry was looked for, except any that an order of spins or orbitals brings, so the crystal may be unstable against one.", "The strongest bonds, judged by their lengths, form separate C₁₆H₈NS₃F₃ groups, and the shortest contact between those is H–H at 2.05 Å. Between atoms other than H it is F–F at 2.67 Å.", "No moments survive from a start with parallel spins.", "The band gap is indirect, from the zone-boundary point k = (0.5, 0.5, 0) to the zone-boundary point k = (0, 0.5, 0.5). The least direct gap lies at the zone-boundary point k = (0.5, 0.5, 0.5). Here k is in the reciprocal axes of the conventional cell.", "In our tests on crystals of molecules, so narrow a gap in r²SCAN+rVV10 was typically 25 to 40% narrower than HSE06's, which may itself be too narrow."]}, "run_times": {"relaxation_and_ground_state": ["The learned potential PET-MAD, first guess at the structure, which DFT may not use (62 atoms): 45 s on 4 vCPUs (Intel Xeon).", "r²SCAN+rVV10 single point, 2 runs (62 atoms, 16 k-points, spin-polarised): 18 to 20 s each on 16 vCPUs (AMD EPYC).", "r²SCAN+rVV10 relaxation, 5 runs (62 atoms): from 13 s (16 k-points, 2 steps) to 59 s (16 k-points, 16 steps) on 16 vCPUs, summing to 3.4 min.", "r²SCAN+rVV10 single point with band energies, 3 runs (62 atoms, 16 k-points): from 13 s (bands at 15 k-points) to 36 s (bands at 94 k-points) on 16 vCPUs (AMD EPYC), summing to 69 s.", "Together these used 86 vCPU-minutes."]}}